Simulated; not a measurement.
{"formula": "BaSrAg2Sb2", "space_group": "P-3m1", "property": "band gap", "method": {"name": "HSE06, without phonons or spin–orbit coupling, but for the values that name the coupling", "program": "dft", "known_error": "In our tests on 80 compounds of Cu or Ag, HSE06 missed the measured gap by 0.35 eV on average, and was usually too narrow."}, "notes": ["The change that spin–orbit coupling makes to the gap is from HSE06 made self-consistent with it."], "structure": {"cell": {"a": 4.804, "c": 8.856}, "sites": [["Ba", "1a", 0, 0, 0], ["Sr", "1b", 0, 0, 0.5], ["Ag", "2d", "1/3", "2/3", 0.2707], ["Sb", "2d", "1/3", "2/3", 0.7406]], "relaxed_in": "r²SCAN+rVV10", "starting_structure": "a calculated one from the Alexandria database"}, "values": {"band_gap_eV": 0.46, "gap_type": "indirect", "valence_top_at": "Γ", "conduction_bottom_at": "M", "least_direct_gap_eV": 1.05, "least_direct_gap_at": "Γ", "band_gap_with_spin_orbit_eV": 0.27, "least_direct_gap_with_spin_orbit_eV": 0.87}, "ground_state": {"method": "r²SCAN+rVV10", "program": "dft", "energy_above_hull_meV_per_atom": 0, "band_gap_eV": 0.22, "band_gap_with_spin_orbit_eV": 0.06, "magnetic_order": "none"}, "run_times": {"this_property": ["HSE06 single point with band energies (6 atoms, 108 k-points, bands at 3 k-points): 13 s on 16 vCPUs (AMD EPYC).", "HSE06 single point (6 atoms, 36 k-points): 9 s on 16 vCPUs (Intel Xeon).", "HSE06+SOC single point (6 atoms, 36 k-points): 31 s on 16 vCPUs (AMD EPYC).", "Together these used 14 vCPU-minutes."]}}